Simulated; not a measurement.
{"formula": "Ti11Rh4Zn9", "space_group": "Cmmm", "property": "orbital make-up of the electronic states", "method": {"name": "r²SCAN, with Löwdin's projections of the states", "program": "our DFT code", "known_error": "In our tests on 61 crystals, our DFT code and VASP agreed within 0.05 eV on a centre and 1 point on a share nine times in ten, but another choice of orbitals often changes a share by 10 to 60% of itself, and typically moves a centre by 0.1 eV, or by 0.3 for an early metal's d and 0.7 for a metal's p."}, "notes": ["Our DFT code projects the states on free atoms' orbitals, made orthogonal by Löwdin's method, and our own script averages over energy, so counts and shares are approximate.", "A shell's centre is the mean energy of the middle 80% of its filled states, over all its element's atoms, and its marks are the means around their 10% and 90% points. Its count includes its share of the bonds, so a formally empty shell has one too.", "In our tests against measurement (in arXiv:1505.05245 and arXiv:2007.11150), r²SCAN put the d states of Zn and Cd 1.6 to 3.2 eV too high.", "Energies are from the Fermi level, and states are counted down to −12 eV, or −17 for Ti 3d and Zn 3d. A shell may have gaps between its marks, so its centre is a mean and needn't be a level. Weight in a distant band can pull a mark far out, and the centre too.", "Densities of states are of both spins, and are converged to about 5%, except beside narrow peaks and in dips. Those at the Fermi level are averaged over about 0.1 eV, so beside a steep edge they take in its tail.", "The rest of the states lies in shells that aren't named, such as most elements' outer s, or in no orbital, as between the atoms. Most metals' empty p shells aren't projected on, so their neighbours' counts and shares take in part of that weight.", "The remaining notes are on the crystal's structure and ground state.", "r²SCAN can give a metal moments that are too large, or that the real one lacks, and can choose the wrong order."], "structure": {"cell": {"a": 12.838, "b": 19.332, "c": 2.987}, "sites": [["Ti", "2a", 0, 0, 0], ["Ti", "4g", 0.2947, 0, 0], ["Ti", "4i", 0, 0.1573, 0], ["Ti", "4i", 0, 0.3641, 0], ["Ti", "8p", 0.2328, 0.1751, 0], ["Rh", "8q", 0.155, 0.3973, 0.5], ["Zn", "2c", 0.5, 0, 0.5], ["Zn", "8q", 0.1037, 0.2609, 0.5], ["Zn", "8q", 0.1403, 0.071, 0.5]], "relaxed_in": "r²SCAN", "starting_structure": "a calculated one from the Alexandria database"}, "values": {"filled_shells": {"Ti 3d": {"electrons_per_atom": 3.1, "centre_eV": -1.75, "lower_mark_eV": -4.6, "upper_mark_eV": -0.3}, "Rh 4d": {"electrons_per_atom": 8.3, "centre_eV": -3.49, "lower_mark_eV": -4.8, "upper_mark_eV": -2.2}, "Zn 3d": {"electrons_per_atom": 9.9, "centre_eV": -7.25, "lower_mark_eV": -7.5, "upper_mark_eV": -7.0}}, "states_at_the_fermi_level_per_eV_per_atom": 0.51, "mean_states_per_eV_per_atom_in_ranges_from_the_fermi_level": {"−1.5 to 0 eV": 0.74, "−0.3 to 0 eV": 0.64, "0 to 0.3 eV": 0.5, "0 to 1.5 eV": 0.91}, "shares_at_the_fermi_level_percent": {"Ti 3d": 70, "Rh 4d": 8, "Zn 3d": 1, "the rest": 21}, "states_at_the_fermi_level_per_eV_per_atom_of_its_element": {"Ti 3d": 0.78, "Rh 4d": 0.25, "Zn 3d": 0.013}}, "ground_state": {"method": "r²SCAN", "program": "our DFT code", "energy_above_hull_meV_per_atom": 47, "magnetic_order": "ferromagnetic"}, "notes_on_the_results": {"notes": ["Within 1.5 eV of the Fermi level the density of states, per eV and atom and averaged over about 0.1 eV, is highest (1.57) at the upper end of that range. Within 1.5 eV of the Fermi level it is lowest (0.45) at +0.10 eV."]}, "run_times": {"this_property": ["Our DFT code, r²SCAN single point with density of states (24 atoms, 192 k-points, 792-point k-mesh for the density of states, spin-polarised): 3.1 min on 16 vCPUs (AMD EPYC)."]}}